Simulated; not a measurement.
{"formula": "BaAg2O2", "space_group": "I4_1/amd", "property": "lattice thermal conductivity", "of": {"temperature_K": 300}, "method": {"name": "the phonons' Boltzmann equation with three-phonon, four-phonon and isotope scattering, and wave-like tunnelling between branches, on forces from r²SCAN", "program": "The DFT code, phono3py 4.13 and FourPhonon 1.3, with our own scripts for the force constants", "known_error": "In our tests near 300 K, some in PBEsol, crystals that were too anharmonic for this method or had imaginary modes came out at 0.3 to 4 times the measured value."}, "notes": ["The crystal is taken as perfectly ordered, and any mixing of its elements on one kind of site, as in a solid solution, would usually lower the conductivity, and greatly if their masses differ widely.", "Wavevectors q are in the reciprocal axes of the conventional cell.", "The remaining notes are on the crystal's structure and ground state.", "r²SCAN puts Cu's and Ag's filled d levels too high, so such a compound's gap is typically 0.8 to 1.5 eV too narrow, and can close."], "caution": "Some of these results are doubtful; see the notes after them.", "structure": {"origin_choice": 2, "cell": {"a": 5.856, "c": 10.813}, "sites": [["Ag", "8c", 0, 0, 0], ["Ba", "4b", 0, 0.25, 0.375], ["O", "8e", 0, 0.25, 0.1363]], "relaxed_in": "r²SCAN", "starting_structure": "a calculated one from the Materials Project"}, "values": {"conductivity_W_per_m_K": null}, "ground_state": {"method": "r²SCAN", "program": "dft", "energy_above_hull_meV_per_atom": 17, "magnetic_order": "none"}, "notes_on_the_results": {"notes": ["The conductivity isn't settled, since at 300 K the calculated widths of its phonons are on average 9.8% of their frequencies, and we trust this perturbation theory only up to 8%. Without four-phonon scattering, whose calculated rates are unsure once they are so high, the mean width would be 6.4%. The fitted force constants give no imaginary phonon.", "The solution itself came to 1.31 W/(m K), as a mean over directions. That and the figures below may be far off, and count as no values. In our tests, crystals that were too anharmonic mostly came out at 0.4 to 0.9 times their measured conductivities, but CuI at 4 times. The force constants were fitted to the forces in 82 randomly displaced supercells, with Born charges found by perturbation theory with r²SCAN.", "By direction, the solution came to 1.35 W/(m K) in the plane of a and b, and 1.25 along c.", "The heat capacity is 2.01 MJ/(m³ K). In displacements as large as classical thermal motion's, the cubic forces are 24% of the harmonic ones. The strongest bonds set that figure, which says little of a loosely held atom. Over all the modes, most of which carry little heat, the phonons' widths are on average 9.8% of their frequencies, and would be 6.4% without four-phonon scattering. Four-phonon collisions make 23% of the scattering of those that carry the heat.", "Half of the heat is carried by phonons below 41 cm⁻¹, and nine tenths below 159, in a spectrum that reaches 569 and whose widest gap runs from 243 to 385. Half is carried by free paths of over 5.8 nm, in modes that hold 2.7% of the heat capacity. Half is carried by phonons that are faster than 1.5 km/s, and half by those that live longer than 3.8 ps. These medians follow whichever modes still carry the heat, so more scattering can raise them.", "By frequency, in steps of 50 cm⁻¹ from zero, the shares of the heat are 63, 18, 8, 2, 1, 0, 0, 0 and 3%, with 4% above 450. By branch, counted from the lowest at each wavevector, the first 6 carry 30, 16, 9, 7, 8 and 4%, and the other 24 together 26%.", "These are the 8 modes with the largest shares of the heat on this mesh of 810 wavevectors, each with its number of equivalent wavevectors, its frequency, speed and lifetime, and their joint share: branch 1 at q = (1/9, 0, 0), ×4, 9 cm⁻¹, 1.5 km/s, 100 ps, 4.7%; branch 2 at q = (1/9, 0, 0), ×4, 10 cm⁻¹, 1.6 km/s, 61 ps, 3.4%; branch 1 at q = (1/9, 0, 1/5), ×8, 13 cm⁻¹, 1.5 km/s, 44 ps, 3.4%; branch 4 at q = (1/9, 0, 1/5), ×8, 35 cm⁻¹, 3.7 km/s, 5.6 ps, 2.7%; branch 1 at q = (0, 0, 1/5), ×2, 10 cm⁻¹, 1.6 km/s, 91 ps, 2.3%; branch 2 at q = (0, 0, 1/5), ×2, 10 cm⁻¹, 1.6 km/s, 91 ps, 2.3%; branch 1 at q = (1/9, 1/9, 0), ×4, 14 cm⁻¹, 1.6 km/s, 41 ps, 1.8%; branch 3 at q = (1/9, 0, 0), ×4, 22 cm⁻¹, 3.4 km/s, 5.0 ps, 1.2%. The modes nearest Γ also stand for the longer waves that the mesh misses, so their shares, and those of the lowest frequencies, depend on the mesh. The four-phonon rates are sampled at random, so the lifetime and share of a mode that is scattered mostly that way can be far off.", "It would be 29% higher without four-phonon scattering, the same with one isotope of each element, and the same by relaxation times, which treat every collision as resisting the flow. Tunnelling between modes gives 25% of it, or 0.33 W/(m K), which is left out of the shares of the heat above. Our own correction for the longest sound waves, which phono3py's mesh samples poorly, gives 8% of the conductivity. In grains of 100 nm, whose walls scatter every phonon, it is 1.16 W/(m K), or 89% as much. That includes 0.33 W/(m K) of tunnelling, which was calculated again with the walls' scattering added to the modes' widths. Of the heat in those grains, tunnelling aside, half is carried below 47 cm⁻¹ and nine tenths below 205, and the lowest three branches carry 49%. With tunnelling, the conductivity within such a grain is 1.19 W/(m K) along a, 1.19 along b and 1.08 along c. Tunnelling isn't calculated again for the mean values without four-phonon scattering and with one isotope of each element, but is held at 0.33 W/(m K).", "By the fitted force constants, the lowest optical mode at Γ is 33 cm⁻¹, with 84% of its kinetic energy on Ag and 15% on Ba; and the lowest mode of the waves that double the cell, at the zone-boundary point q = (0, 0, 1), is 29 cm⁻¹, moving the atoms mostly perpendicular to c, with 92% of its kinetic energy on Ag. Under 40 cm⁻¹ the fit can be off by tens of cm⁻¹, and can hide a weak instability. A mode can be low because its atoms are heavy, so these shares needn't show which atom is held most loosely.", "At 300 K its phonons are strongly damped. Heat then also shifts their frequencies, which is left out, and can change the value by a third or more.", "A separate calculation of its harmonic spectrum, by frozen waves, found no imaginary mode at its own wavevectors."]}, "run_times": {"this_property": ["Drawing of randomly displaced supercells: 1 s on 4 vCPUs (AMD EPYC).", "r²SCAN single point, 28 runs: from 8 s (50 atoms, 6 k-points) to 13 s (50 atoms, 9 k-points) on 16 vCPUs (AMD EPYC), summing to 4.7 min.", "r²SCAN single point, 58 runs: from 6 s (30 atoms, 4 k-points) to 34 s (40 atoms, 2×2×2 k-mesh) on 4 vCPUs (AMD EPYC), summing to 17 min.", "r²SCAN DFPT permittivity and Born charges with their ground state (10 atoms, 75 k-points, further k-points of its own for the field's response): 62 s on 4 vCPUs (Intel Xeon Platinum 8488C).", "phono3py and FourPhonon, phonon Boltzmann transport with three-phonon scattering and randomly sampled four-phonon processes, after a fit of force constants to given forces (10 atoms, 810 three-phonon q-points): 2.5 min on 16 vCPUs (AMD EPYC).", "Together these used 3.1 vCPU-hours."]}}